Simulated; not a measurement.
{"formula": "NiTi4Te8", "space_group": "C2/m", "property": "relaxed structure and formation energy", "method": {"name": "r²SCAN+rVV10", "program": "dft", "known_error": "On compounds with a large volume per atom in our tests, it missed measured formation enthalpies by 0.06 eV per atom and volumes by 1.7% on average. Its competing phases and elements may have used any of our builds. Put on one zero, their energies agreed within 0.13 meV per atom in nine of ten, but about one magnetic run in fifty ended in another state."}, "notes": ["A learned potential took the relaxation's first steps, and DFT finished it. No distortion of lower symmetry was looked for, except any that an order of spins or orbitals brings, so the crystal may be unstable against one.", "The values with spin–orbit coupling rest on a further run, with no atom moved and the spins started along c. All the others leave it out.", "The hull is built from a list of measured and predicted phases of these elements, in the same method. Most of those were relaxed by a learned potential and then loosely by DFT, which in a few left the potential's cell as it was.", "In our tests the cohesive energies of 22 transition metals missed by 0.4 eV per atom on average, and a compound carries its elements' errors in proportion.", "The states at the Fermi level are averaged over about 0.1 eV.", "A label such as Ti1 counts that element's sites, in the structure's order.", "Our list of phases has no other structure of this formula, so none was compared."], "caution": "Some of these results are doubtful; see the notes after them.", "structure": {"cell": {"a": 12.637, "b": 7.642, "c": 9.102, "beta": 133.65}, "sites": [["Ni", "2a", 0, 0, 0], ["Ti", "4h", 0, 0.2621, 0.5], ["Ti", "4i", 0.2528, 0, 0.0071], ["Te", "4i", 0.0451, 0, 0.3341], ["Te", "4i", 0.4483, 0, 0.6681], ["Te", "8j", 0.2011, 0.2516, 0.1687]], "relaxed_in": "r²SCAN+rVV10", "before_relaxation": {"source": "a guess, made by putting other elements into another crystal's structure, and relaxing or resizing it with learned potentials", "space_group": "C2/m", "cell": {"a": 12.823, "b": 7.707, "c": 9.217, "beta": 133.8}, "sites": [["Ni", "2a", 0, 0, 0], ["Ti", "4h", 0, 0.2632, 0.5], ["Ti", "4i", 0.2537, 0, 0.0091], ["Te", "4i", 0.0404, 0, 0.3323], ["Te", "4i", 0.45, 0, 0.6676], ["Te", "8j", 0.2026, 0.2503, 0.1678]]}}, "values": {"formation_energy_eV_per_atom": -0.745, "energy_above_hull_meV_per_atom": 37, "cohesive_energy_eV_per_atom": 4.18, "band_gap_eV": 0.0, "states_at_fermi_level_per_eV_per_atom": 0.41, "unenhanced_sommerfeld_coefficient_mJ_per_K2_per_mol_of_atoms": 0.98, "density_g_per_cm3": 6.64, "volume_Å3_per_atom": 24.46, "magnetic_order": "antiferromagnetic", "kind_of_order_is_decided_in_this_method": false, "net_moment_μB_per_formula_unit": 0.0, "formation_energy_with_spin_orbit_eV_per_atom": -0.74, "band_gap_with_spin_orbit_eV": 0.0, "states_at_fermi_level_with_spin_orbit_per_eV_per_atom": 0.4, "dimensions_of_bonding": 3, "is_polar": false, "nearest_neighbours_Å": {"Ni–Te": 2.67, "Ti–Te": 2.73}, "neighbours": {"Ni": "6 Te (4 at 2.67 and 2 at 2.68 Å) [NiTe₆ octahedron]", "Ti1": "6 Te (2 at 2.73, 2 at 2.77 and 2 at 2.79 Å) [TiTe₆ octahedron, angles 86 to 97°]", "Ti2": "6 Te (3 at 2.76, 1 at 2.77 and 2 at 2.79 Å) [TiTe₆ octahedron, angles 86 to 95°]", "Te1": "1 Ni at 2.68 Å and 3 Ti (1 at 2.77 and 2 at 2.79 Å)", "Te2": "3 Ti (2 at 2.73 and 1 at 2.76 Å)", "Te3": "1 Ni at 2.67 Å and 3 Ti (1 at 2.76, 1 at 2.77 and 1 at 2.79 Å)"}, "shortest_distances_of_other_pairs_Å": {"Ni–Ti": 3.15, "Ti–Ti": 3.64}, "lowest_mixture_of_other_formulas": [{"formula": "TiTe2", "space_group": "P-3m1", "share_of_atoms": 0.692, "formation_energy_eV_per_atom": -0.83, "structure_is_from": "the Materials Project"}, {"formula": "NiTiTe2", "space_group": "Pmna", "share_of_atoms": 0.308, "formation_energy_eV_per_atom": -0.671, "structure_is_from": "OQMD"}], "energy_above_that_mixture_meV_per_atom": 37}, "notes_on_the_results": {"notes": ["Through its 6 Te, Ni shares faces with 2 Ti, and corners with 12 Ti. Through its 6 Te, Ti1 shares edges with 6 Ti, and corners with 4 Ni. Through its 6 Te, Ti2 shares a face with 1 Ni, edges with 6 Ti, and corners with 2 Ni.", "The formation energy is relative to ferromagnetic fcc Ni, ω-Ti (lower in r²SCAN+rVV10 than its usual form) and trigonal Te.", "The relaxed crystal is itself among the listed phases, one built by analogy with a form of NiTi₄S₈.", "The magnetic order is undecided, since the lowest states are too close to rank with confidence. DFT often gives a metal weak moments that the real one lacks, so this one's may not be real."]}, "run_times": {"relaxation_and_ground_state": ["The learned potential PET-OMat, first guess at the structure, which DFT may not use (13 atoms): 8 s on 4 vCPUs (Intel Xeon).", "r²SCAN+rVV10 single point (13 atoms, 3×3×3 k-mesh, spin-polarised): 31 s on 4 vCPUs (Intel Xeon).", "r²SCAN+rVV10 single point, 11 runs: from 10 s (13 atoms, 150 k-points, spin-polarised, light settings) to 4.1 min (26 atoms, 90 k-points, spin-polarised, light settings) on 16 vCPUs, summing to 9.4 min.", "r²SCAN+rVV10 relaxation (13 atoms, 5×5×5 k-mesh, spin-polarised, 6 steps): 38 s on 16 vCPUs (AMD EPYC).", "r²SCAN+rVV10 single point with band energies (26 atoms, 147 k-points, bands at 113 k-points, spin-polarised): 84 s on 16 vCPUs (AMD EPYC).", "r²SCAN+rVV10 single point with density of states (26 atoms, 36 k-points, 288-point k-mesh for the density of states, spin-polarised): 52 s on 16 vCPUs (AMD EPYC).", "r²SCAN+rVV10+SOC single point with density of states (26 atoms, 36 k-points, 288-point k-mesh for the density of states): 3.5 min on 16 vCPUs (AMD EPYC).", "Together these used 4.3 vCPU-hours."]}}